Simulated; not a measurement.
{"material": "LaPd₅ on F-terminated diamond(001)", "family": "contacts to diamond", "design": {"semiconductor": "diamond", "face": "(001)", "contact": "LaPd5", "termination": "F"}, "name": "LaPd₅ on F-terminated diamond(001)", "semiconductor": "diamond", "semiconductor_face": "(001)", "contact": "LaPd5", "contact_structure": "relaxed from COD 1522597", "contact_space_group": "P6/mmm", "spin": "none, so any magnetic order is left out", "terminating_element": "F", "segregated_element": null, "method": "Periodic cells of alternating semiconductor and contact, each with two interfaces and its own orientation of the contact, which takes the strain. The learned potential PET-MAD chose each cell's endings and arrangement. Our DFT code then relaxed all but the semiconductor's middle in r²SCAN (PAW, 480 eV). A barrier joins r²SCAN's Fermi level to the bulk's HSE06 band edges through the electrostatic potential in that middle, with spin–orbit coupling in the valence edge. It and the interface energy are means of the cell's two interfaces. The interface energy is against the bulk semiconductor and the strained contact, whose strain energy is the learned potential's, at the chemical potentials given, which are in the middle of any range that is left free, and against the pure element for any added atoms. That with no reservoir has each cell at the potentials that favour it least, of those that the two crystals allow. A relaxation has settled once its forces are under 0.12 eV/Å and the next step promises under 0.03 eV, or once they are under 0.35 eV/Å and two steps have gained under 0.03 eV.", "check_against_measurements": {"summary": "This method failed its comparison with measurements on such contacts. Against published hole barriers of 38 contacts on bare or terminated diamond, it was 0.62 eV off (root mean square), and 0.31 eV too high on average. The difference between two contacts or terminations was 0.66 eV off, which ties with the 0.67 eV of predicting none. Compounds and interface energies are unchecked. That comparison came before terminated faces were made to keep their order, and a rerun of most of those cases was no better. The calculated gap is 5.30 eV, against a measured 5.47 (as quoted by Baumann and Nemanich, Journal of Applied Physics 83, 2072, 1998). So these values are this method's, and aren't known to be a real contact's.", "properties": {}}, "notes": ["the interface energy includes the added atoms' binding, against their own gas or crystal, so it can be negative", "every interface is clean and at 0 K; the search lets the outer 3 to 4 Å of each crystal mix, which for a reactive metal can take up most or all of the contact, as that may be only 11 Å thick", "the search is short and can miss the lowest arrangement, and the barriers have no image lowering or band bending", "the k-mesh is shifted to leave out the zone's centre, so states at a band's very edge aren't sampled; a negative barrier means that the Fermi level lies in the band, and its size is rough", "VASP supplied the band edges' small steps from the k-mesh to the true extrema, and the spin–orbit shift", "each face has one terminating atom for each of its outer atoms, and the search favoured arrangements that keep that layer on it under the contact"], "caution": "Some of these results are doubtful; see the notes after them.", "electron_barrier_eV": 0.38, "hole_barrier_eV": 4.92, "hse06_band_gap_eV": 5.3, "interface_energy_J_per_m2": -3.27, "interface_energy_with_no_reservoir_J_per_m2": -2.98, "values_are": "means over the cells", "cells_without_a_result": 0, "barrier_standard_error_eV": 0.16, "barrier_standard_error_is": "from the 0.23 eV by which such a contact's cells usually scatter", "chemical_potentials_against_the_elements_eV": {"C": 0.0, "La": -1.82, "Pd": -0.36}, "cells": [{"contact_face": "(20-21)", "contact_strains_percent": [0.0, -5.8], "area_angstrom2": 50.7, "formula": "C160F16La7Pd30", "electron_barrier_eV": 0.4, "hole_barrier_eV": 4.89, "interface_energy_J_per_m2": -3.27, "k_mesh": [6, 4, 1], "largest_force_eV_per_angstrom": 0.284, "relaxation_settled": true, "thickest_mixed_layer_angstrom": 0.0, "contact_atoms": 37, "contact_atoms_over_3.6_angstrom_from_the_semiconductors": 37, "structure_from_the_learned_potential": {"lattice_angstrom": [[-5.035, 0.0, 0.0], [-2.518, -10.071, 0.0], [0.156, 0.677, 35.84]], "species": ["Pd", "Pd", "Pd", "Pd", "La", "Pd", "Pd", "Pd", "Pd", "Pd", "La", "F", "F", "F", "F", "F", "F", "F", "F", "C", "C", "C", "C", "C", "C", "C", "C", "C", "C", "C", "C", "C", "C", "C", "C", "C", "C", "C", "C", "C", "C", "C", "C", "C", "C", "C", "C", "C", "C", "C", "C", "C", "C", "C", "C", "C", "C", "C", "C", "C", "C", "C", "C", "C", "C", "C", "C", "C", "C", "C", "C", "C", "C", "C", "C", "C", "C", "C", "C", "C", "C", "C", "C", "C", "C", "C", "C", "C", "C", "C", "C", "C", "C", "C", "C", "C", "C", "C", "C", "C", "C", "C", "C", "C", "C", "C", "C", "C", "C", "C", "C", "C", "C", "C", "C", "C", "C", "C", "C", "C", "C", "C", "C", "C", "C", "C", "C", "C", "C", "C", "C", "C", "C", "C", "C", "C", "C", "C", "C", "C", "C", "C", "C", "C", "C", "C", "C", "C", "C", "C", "C", "C", "C", "C", "C", "C", "C", "C", "C", "C", "C", "C", "C", "C", "C", "C", "C", "C", "C", "C", "C", "C", "C", "C", "C", "C", "C", "C", "C", "F", "F", "F", "F", "F", "F", "F", "F", "La", "Pd", "Pd", "Pd", "Pd", "Pd", "La", "Pd", "Pd", "Pd", "Pd", "Pd", "La", "Pd", "Pd", "Pd", "Pd", "Pd", "La", "Pd", "Pd", "Pd", "Pd", "Pd", "La", "Pd"], "cartesian_positions_angstrom": [[-4.12, -0.821, -14.75], [-2.756, -5.608, -14.277], [-2.523, -2.91, -13.936], [-1.598, -0.36, -13.89], [-4.989, -7.466, -13.288], [-5.048, -2.232, -12.577], [-5.934, -4.749, -12.547], [-7.066, -9.637, -12.306], [-2.459, -6.974, -11.934], [-3.463, -4.386, -11.892], [-2.504, -1.378, -11.291], [-6.29, -7.549, -9.213], [-6.297, -10.075, -9.228], [-3.779, -7.552, -9.224], [-3.758, -5.032, -9.214], [-1.25, 0.0, -9.231], [-1.24, -2.52, -9.216], [-3.786, -2.506, -9.211], [-6.291, -5.051, -9.2], [-3.775, -7.997, -7.938], [-6.296, -8.0, -7.927], [-1.252, -4.597, -7.923], [-3.773, -4.591, -7.924], [-6.296, -9.612, -7.917], [-3.777, -9.609, -7.918], [-1.263, -2.985, -7.904], [-3.773, -2.979, -7.903], [-2.52, -9.991, -7.138], [-5.033, -7.637, -7.136], [-2.521, -7.627, -7.134], [-2.514, -4.955, -7.13], [-5.036, -9.996, -7.139], [-5.03, -4.961, -7.127], [-2.517, -2.594, -7.126], [-5.037, -2.599, -7.128], [-5.032, -6.3, -6.316], [-2.516, -6.293, -6.314], [-2.516, -1.258, -6.311], [-5.034, -1.255, -6.319], [-2.513, -8.809, -6.15], [-2.515, -3.779, -6.142], [-5.034, -3.785, -6.142], [-5.031, -8.812, -6.15], [-1.254, -1.256, -5.388], [-6.293, -6.295, -5.385], [-3.775, -6.295, -5.384], [-3.779, -1.257, -5.384], [-1.254, -3.774, -5.288], [-3.776, -3.777, -5.287], [-6.288, -8.812, -5.295], [-3.774, -8.811, -5.297], [-1.261, -0.006, -4.451], [-6.294, -7.547, -4.449], [-3.775, -0.006, -4.448], [-3.778, -2.51, -4.448], [-1.259, -2.505, -4.448], [-3.776, -5.044, -4.448], [-6.295, -5.042, -4.448], [-3.776, -7.546, -4.45], [-5.036, -10.071, -3.561], [-5.036, -7.553, -3.561], [-5.036, -5.036, -3.561], [-2.518, -10.071, -3.561], [-2.518, -7.553, -3.561], [-2.518, -5.036, -3.561], [-2.518, -2.518, -3.561], [-5.036, -2.518, -3.561], [-5.036, -8.812, -2.67], [-5.036, -6.294, -2.67], [-5.036, -3.777, -2.67], [-2.518, -8.812, -2.67], [-2.518, -6.294, -2.67], [-2.518, -3.777, -2.67], [-2.518, -1.259, -2.67], [-5.036, -1.259, -2.67], [-1.259, -1.259, -1.78], [-3.777, -8.812, -1.78], [-3.777, -6.294, -1.78], [-3.777, -1.259, -1.78], [-6.294, -8.812, -1.78], [-6.294, -6.294, -1.78], [-1.259, -3.777, -1.78], [-3.777, -3.777, -1.78], [-3.777, -10.071, -0.89], [-3.777, -7.553, -0.89], [-3.777, -5.036, -0.89], [-3.777, 0.0, -0.89], [-6.294, -7.553, -0.89], [-6.294, -5.036, -0.89], [-1.259, -2.518, -0.89], [-3.777, -2.518, -0.89], [-5.036, -2.518, 0.0], [-2.518, -10.071, 0.0], [-2.518, -7.553, 0.0], [-2.518, -2.518, 0.0], [-5.036, -10.071, 0.0], [-5.036, -7.553, 0.0], [-5.036, -5.036, 0.0], [-2.518, -5.036, 0.0], [-5.036, -1.259, 0.89], [-2.518, -8.812, 0.89], [-2.518, -6.294, 0.89], [-2.518, -1.259, 0.89], [-5.036, -8.812, 0.89], [-5.036, -6.294, 0.89], [-5.036, -3.777, 0.89], [-2.518, -3.777, 0.89], [-3.777, -3.777, 1.78], [-3.777, -1.259, 1.78], [-6.294, -8.812, 1.78], [-1.259, -3.777, 1.78], [-1.259, -1.259, 1.78], [-3.777, -8.812, 1.78], [-3.777, -6.294, 1.78], [-6.294, -6.294, 1.78], [-3.777, -2.518, 2.67], [-6.294, -10.071, 2.67], [-6.294, -7.553, 2.67], [-1.259, -2.518, 2.67], [-3.777, -10.071, 2.67], [-3.777, -7.553, 2.67], [-3.777, -5.036, 2.67], [-1.259, -5.036, 2.67], [-2.518, -5.036, 3.561], [-2.518, -2.518, 3.561], [-5.036, -10.071, 3.561], [-5.036, -5.036, 3.561], [-5.036, -2.518, 3.561], [-2.518, -10.071, 3.561], [-2.518, -7.553, 3.561], [-5.036, -7.553, 3.561], [-2.519, -1.244, 4.447], [-5.036, -6.281, 4.448], [-5.035, -3.79, 4.449], [-2.518, -6.281, 4.448], [-2.518, -8.827, 4.449], [-2.519, -3.791, 4.448], [-5.037, -1.246, 4.449], [-5.036, -8.824, 4.449], [-3.776, -3.786, 5.336], [-1.259, -3.788, 5.336], [-3.777, -6.28, 5.337], [-3.777, -1.246, 5.336], [-3.778, -8.826, 5.337], [-1.26, -1.247, 5.336], [-6.296, -6.281, 5.338], [-6.295, -8.831, 5.337], [-3.778, -2.517, 6.178], [-3.777, -7.553, 6.175], [-1.261, -2.517, 6.178], [-6.295, -7.557, 6.174], [-3.776, -5.032, 6.276], [-3.779, -0.004, 6.283], [-1.26, -5.032, 6.278], [-1.262, -0.002, 6.278], [-5.037, -7.554, 7.031], [-2.519, -2.516, 7.037], [-2.519, -7.554, 7.032], [-5.038, -2.52, 7.034], [-2.518, -5.03, 7.202], [-5.035, -5.028, 7.203], [-2.517, -0.002, 7.208], [-0.004, -0.008, 7.209], [-2.514, -6.366, 8.017], [-2.519, -3.694, 8.018], [-5.039, -6.365, 8.015], [-5.038, -3.694, 8.022], [-5.041, -8.736, 8.023], [-2.52, -1.339, 8.024], [-2.517, -8.739, 8.022], [-5.035, -1.346, 8.022], [-3.776, -6.748, 8.787], [-6.294, -6.745, 8.798], [-6.297, -8.355, 8.805], [-3.777, -8.356, 8.794], [-1.263, -3.324, 8.815], [-3.776, -3.326, 8.813], [-3.775, -1.715, 8.82], [-1.26, -1.712, 8.817], [-1.262, -3.809, 10.083], [-3.771, -6.291, 10.095], [-3.772, -3.814, 10.089], [-6.296, -6.287, 10.108], [-3.761, -1.234, 10.098], [-1.274, -1.228, 10.097], [-6.293, -8.799, 10.12], [-3.778, -8.796, 10.11], [-5.021, -7.407, 12.224], [-4.001, -4.394, 12.798], [-4.949, -1.85, 12.842], [-7.192, -9.253, 13.085], [-1.531, -4.007, 13.54], [-2.47, -6.527, 13.464], [-2.434, -1.277, 14.178], [-3.96, -8.378, 14.88], [-4.948, -5.86, 14.841], [-4.591, -3.177, 15.219], [-4.942, -0.497, 15.52], [-6.472, -8.077, 15.432], [-2.41, -5.131, 16.284], [-4.919, -9.818, 16.956], [-3.896, -1.889, 17.662], [-4.886, -7.121, 17.3], [-1.379, -2.242, 17.02], [-4.898, -4.41, 17.667], [-2.394, -9.053, 18.338], [-2.377, -3.667, 19.096], [-3.468, -6.121, 19.283], [-1.983, -0.98, 19.443], [-5.988, -5.928, 19.613], [-4.905, -8.38, 19.79], [-4.889, -3.019, 20.508], [-2.35, -7.651, 21.211]]}, "structure_relaxed_in_r2scan": {"lattice_angstrom": [[-5.035, 0.0, 0.0], [-2.518, -10.071, 0.0], [0.138, 0.535, 36.607]], "species": ["Pd", "Pd", "Pd", "Pd", "La", "Pd", "Pd", "Pd", "Pd", "Pd", "La", "F", "F", "F", "F", "F", "F", "F", "F", "C", "C", "C", "C", "C", "C", "C", "C", "C", "C", "C", "C", "C", "C", "C", "C", "C", "C", "C", "C", "C", "C", "C", "C", "C", "C", "C", "C", "C", "C", "C", "C", "C", "C", "C", "C", "C", "C", "C", "C", "C", "C", "C", "C", "C", "C", "C", "C", "C", "C", "C", "C", "C", "C", "C", "C", "C", "C", "C", "C", "C", "C", "C", "C", "C", "C", "C", "C", "C", "C", "C", "C", "C", "C", "C", "C", "C", "C", "C", "C", "C", "C", "C", "C", "C", "C", "C", "C", "C", "C", "C", "C", "C", "C", "C", "C", "C", "C", "C", "C", "C", "C", "C", "C", "C", "C", "C", "C", "C", "C", "C", "C", "C", "C", "C", "C", "C", "C", "C", "C", "C", "C", "C", "C", "C", "C", "C", "C", "C", "C", "C", "C", "C", "C", "C", "C", "C", "C", "C", "C", "C", "C", "C", "C", "C", "C", "C", "C", "C", "C", "C", "C", "C", "C", "C", "C", "C", "C", "C", "C", "F", "F", "F", "F", "F", "F", "F", "F", "La", "Pd", "Pd", "Pd", "Pd", "Pd", "La", "Pd", "Pd", "Pd", "Pd", "Pd", "La", "Pd", "Pd", "Pd", "Pd", "Pd", "La", "Pd", "Pd", "Pd", "Pd", "Pd", "La", "Pd"], "cartesian_positions_angstrom": [[-4.052, -0.821, -15.194], [-2.695, -5.545, -14.726], [-2.475, -2.885, -14.395], [-1.514, -0.377, -14.419], [-4.98, -7.374, -13.79], [-5.033, -2.233, -12.993], [-5.947, -4.735, -12.866], [-7.112, -9.636, -12.695], [-2.458, -6.966, -12.398], [-3.456, -4.353, -12.342], [-2.501, -1.37, -11.922], [-6.296, -7.542, -9.208], [-6.295, -10.08, -9.208], [-3.782, -7.551, -9.216], [-3.778, -5.048, -9.192], [-1.259, -0.001, -9.211], [-1.256, -2.501, -9.207], [-3.778, -2.506, -9.215], [-6.299, -5.039, -9.203], [-3.78, -7.998, -7.947], [-6.295, -7.998, -7.943], [-1.262, -4.59, -7.936], [-3.778, -4.59, -7.931], [-6.292, -9.62, -7.931], [-3.776, -9.62, -7.93], [-1.258, -2.968, -7.934], [-3.775, -2.968, -7.933], [-2.516, -9.992, -7.132], [-5.037, -7.634, -7.136], [-2.52, -7.633, -7.136], [-2.519, -4.961, -7.128], [-5.035, -9.994, -7.131], [-5.038, -4.96, -7.129], [-2.516, -2.596, -7.134], [-5.034, -2.598, -7.134], [-5.037, -6.3, -6.32], [-2.52, -6.298, -6.318], [-2.518, -1.261, -6.318], [-5.033, -1.261, -6.32], [-2.517, -8.811, -6.147], [-2.518, -3.777, -6.147], [-5.036, -3.778, -6.147], [-5.036, -8.81, -6.147], [-1.257, -1.26, -5.392], [-6.296, -6.295, -5.393], [-3.778, -6.296, -5.392], [-3.775, -1.257, -5.391], [-1.259, -3.778, -5.297], [-3.777, -3.777, -5.297], [-6.296, -8.812, -5.297], [-3.776, -8.813, -5.299], [-1.259, -0.008, -4.451], [-6.296, -7.545, -4.452], [-3.776, -0.007, -4.451], [-3.776, -2.509, -4.452], [-1.259, -2.511, -4.451], [-3.778, -5.045, -4.452], [-6.294, -5.045, -4.452], [-3.776, -7.547, -4.451], [-5.036, -10.071, -3.561], [-5.036, -7.553, -3.561], [-5.036, -5.036, -3.561], [-2.518, -10.071, -3.561], [-2.518, -7.553, -3.561], [-2.518, -5.036, -3.561], [-2.518, -2.518, -3.561], [-5.036, -2.518, -3.561], [-5.036, -8.812, -2.67], [-5.036, -6.294, -2.67], [-5.036, -3.777, -2.67], [-2.518, -8.812, -2.67], [-2.518, -6.294, -2.67], [-2.518, -3.777, -2.67], [-2.518, -1.259, -2.67], [-5.036, -1.259, -2.67], [-1.259, -1.259, -1.78], [-3.777, -8.812, -1.78], [-3.777, -6.294, -1.78], [-3.777, -1.259, -1.78], [-6.294, -8.812, -1.78], [-6.294, -6.294, -1.78], [-1.259, -3.777, -1.78], [-3.777, -3.777, -1.78], [-3.777, -10.071, -0.89], [-3.777, -7.553, -0.89], [-3.777, -5.036, -0.89], [-3.777, 0.0, -0.89], [-6.294, -7.553, -0.89], [-6.294, -5.036, -0.89], [-1.259, -2.518, -0.89], [-3.777, -2.518, -0.89], [-5.036, -2.518, 0.0], [-2.518, -10.071, 0.0], [-2.518, -7.553, 0.0], [-2.518, -2.518, 0.0], [-5.036, -10.071, 0.0], [-5.036, -7.553, 0.0], [-5.036, -5.036, 0.0], [-2.518, -5.036, 0.0], [-5.036, -1.259, 0.89], [-2.518, -8.812, 0.89], [-2.518, -6.294, 0.89], [-2.518, -1.259, 0.89], [-5.036, -8.812, 0.89], [-5.036, -6.294, 0.89], [-5.036, -3.777, 0.89], [-2.518, -3.777, 0.89], [-3.777, -3.777, 1.78], [-3.777, -1.259, 1.78], [-6.294, -8.812, 1.78], [-1.259, -3.777, 1.78], [-1.259, -1.259, 1.78], [-3.777, -8.812, 1.78], [-3.777, -6.294, 1.78], [-6.294, -6.294, 1.78], [-3.777, -2.518, 2.67], [-6.294, -10.071, 2.67], [-6.294, -7.553, 2.67], [-1.259, -2.518, 2.67], [-3.777, -10.071, 2.67], [-3.777, -7.553, 2.67], [-3.777, -5.036, 2.67], [-1.259, -5.036, 2.67], [-2.518, -5.036, 3.561], [-2.518, -2.518, 3.561], [-5.036, -10.071, 3.561], [-5.036, -5.036, 3.561], [-5.036, -2.518, 3.561], [-2.518, -10.071, 3.561], [-2.518, -7.553, 3.561], [-5.036, -7.553, 3.561], [-2.518, -1.247, 4.451], [-5.036, -6.279, 4.452], [-5.037, -3.789, 4.451], [-2.519, -6.279, 4.45], [-2.517, -8.827, 4.452], [-2.518, -3.788, 4.452], [-5.037, -1.247, 4.452], [-5.038, -8.826, 4.452], [-3.778, -3.789, 5.342], [-1.259, -3.79, 5.341], [-3.777, -6.278, 5.34], [-3.778, -1.244, 5.34], [-3.777, -8.829, 5.338], [-1.26, -1.247, 5.34], [-6.296, -6.28, 5.34], [-6.295, -8.824, 5.34], [-3.776, -2.516, 6.18], [-3.778, -7.553, 6.177], [-1.259, -2.52, 6.186], [-6.294, -7.553, 6.18], [-3.778, -5.034, 6.287], [-3.777, 0.003, 6.285], [-1.263, -5.034, 6.283], [-1.259, -0.002, 6.284], [-5.034, -7.555, 7.034], [-2.52, -2.517, 7.034], [-2.519, -7.556, 7.036], [-5.034, -2.52, 7.031], [-2.517, -5.031, 7.21], [-5.04, -5.028, 7.206], [-2.518, 0.0, 7.209], [-0.002, -0.001, 7.208], [-2.52, -6.37, 8.022], [-2.52, -3.696, 8.025], [-5.036, -6.368, 8.015], [-5.037, -3.695, 8.026], [-5.034, -8.735, 8.022], [-2.517, -1.335, 8.018], [-2.522, -8.738, 8.025], [-5.039, -1.337, 8.014], [-3.78, -6.744, 8.818], [-6.293, -6.746, 8.815], [-6.295, -8.366, 8.822], [-3.779, -8.359, 8.827], [-1.261, -3.332, 8.83], [-3.778, -3.329, 8.826], [-3.779, -1.703, 8.816], [-1.26, -1.713, 8.82], [-1.256, -3.789, 10.098], [-3.787, -6.296, 10.104], [-3.785, -3.785, 10.092], [-6.297, -6.296, 10.095], [-3.78, -1.236, 10.074], [-1.257, -1.252, 10.086], [-6.29, -8.819, 10.103], [-3.773, -8.789, 10.118], [-4.951, -7.246, 12.786], [-4.042, -4.38, 13.232], [-4.961, -1.849, 13.316], [-7.468, -9.208, 13.298], [-1.592, -3.847, 14.335], [-2.382, -6.426, 13.804], [-2.441, -1.067, 14.433], [-3.714, -8.241, 15.469], [-4.948, -5.817, 15.28], [-4.235, -3.174, 15.683], [-4.965, -0.546, 15.877], [-6.236, -8.243, 15.513], [-2.431, -5.467, 16.82], [-4.935, -9.952, 17.241], [-4.099, -1.879, 18.126], [-4.99, -7.237, 17.677], [-1.584, -2.476, 17.038], [-4.94, -4.448, 18.025], [-2.407, -9.126, 18.677], [-2.427, -3.742, 19.348], [-3.559, -6.198, 19.678], [-1.91, -1.114, 19.668], [-6.079, -6.058, 19.893], [-4.908, -8.502, 20.137], [-4.901, -3.178, 20.843], [-2.34, -7.779, 21.561]]}}, {"contact_face": "(10-12)", "contact_strains_percent": [-2.0, -5.8], "area_angstrom2": 50.7, "formula": "C144F16La7Pd30", "electron_barrier_eV": 0.35, "hole_barrier_eV": 4.95, "interface_energy_J_per_m2": -3.27, "k_mesh": [6, 4, 1], "largest_force_eV_per_angstrom": 0.222, "relaxation_settled": true, "thickest_mixed_layer_angstrom": 0.0, "contact_atoms": 37, "contact_atoms_over_3.6_angstrom_from_the_semiconductors": 37, "structure_from_the_learned_potential": {"lattice_angstrom": [[5.035, 0.0, 0.0], [0.0, 10.071, 0.0], [0.705, 3.251, 33.982]], "species": ["Pd", "Pd", "Pd", "La", "Pd", "Pd", "Pd", "Pd", "Pd", "La", "F", "F", "F", "F", "F", "F", "F", "F", "C", "C", "C", "C", "C", "C", "C", "C", "C", "C", "C", "C", "C", "C", "C", "C", "C", "C", "C", "C", "C", "C", "C", "C", "C", "C", "C", "C", "C", "C", "C", "C", "C", "C", "C", "C", "C", "C", "C", "C", "C", "C", "C", "C", "C", "C", "C", "C", "C", "C", "C", "C", "C", "C", "C", "C", "C", "C", "C", "C", "C", "C", "C", "C", "C", "C", "C", "C", "C", "C", "C", "C", "C", "C", "C", "C", "C", "C", "C", "C", "C", "C", "C", "C", "C", "C", "C", "C", "C", "C", "C", "C", "C", "C", "C", "C", "C", "C", "C", "C", "C", "C", "C", "C", "C", "C", "C", "C", "C", "C", "C", "C", "C", "C", "C", "C", "C", "C", "C", "C", "C", "C", "C", "C", "C", "C", "C", "C", "C", "C", "C", "C", "C", "C", "C", "C", "C", "C", "C", "C", "C", "C", "C", "C", "F", "F", "F", "F", "F", "F", "F", "F", "La", "La", "Pd", "Pd", "Pd", "Pd", "Pd", "Pd", "Pd", "Pd", "Pd", "Pd", "La", "Pd", "Pd", "Pd", "Pd", "Pd", "La", "Pd", "Pd", "Pd", "Pd", "Pd", "La", "Pd", "Pd"], "cartesian_positions_angstrom": [[0.942, 7.761, -14.421], [3.457, 6.965, -14.048], [2.502, 1.66, -13.796], [4.996, 0.36, -13.254], [0.515, 5.4, -13.176], [2.468, 9.025, -12.506], [3.372, 3.915, -12.582], [0.912, 3.004, -12.018], [4.979, 7.794, -11.931], [2.51, 6.179, -11.325], [1.266, -0.008, -9.217], [1.26, 5.031, -9.225], [1.262, 2.512, -9.217], [3.784, 5.041, -9.213], [3.776, 10.075, -9.212], [1.264, 7.54, -9.214], [3.783, 7.529, -9.207], [3.771, 2.506, -9.2], [1.262, 9.628, -7.929], [1.258, 2.962, -7.931], [3.778, 9.628, -7.929], [3.771, 2.96, -7.923], [3.777, 4.576, -7.902], [3.776, 8.016, -7.906], [1.258, 4.574, -7.911], [1.257, 8.015, -7.909], [0.001, 9.995, -7.135], [2.511, 2.595, -7.125], [2.519, 9.989, -7.13], [-0.001, 2.593, -7.134], [2.513, 4.96, -7.132], [0.003, 4.956, -7.128], [5.035, 7.638, -7.126], [2.516, 7.632, -7.13], [2.517, 1.255, -6.313], [-0.001, 6.296, -6.317], [2.517, 6.296, -6.314], [5.036, 1.258, -6.313], [0.002, 8.823, -6.144], [-0.003, 3.77, -6.144], [2.517, 8.813, -6.14], [2.52, 3.777, -6.143], [1.259, 1.261, -5.385], [3.776, 6.297, -5.386], [3.777, 1.257, -5.384], [1.257, 6.293, -5.385], [3.78, 8.814, -5.29], [1.257, 8.816, -5.286], [1.258, 3.777, -5.292], [3.776, 3.779, -5.286], [3.777, 2.508, -4.448], [1.259, 7.545, -4.449], [1.259, 0.013, -4.446], [3.776, 7.546, -4.447], [1.258, 2.51, -4.447], [3.777, 0.009, -4.446], [3.775, 5.049, -4.447], [1.26, 5.044, -4.447], [2.518, 7.553, -3.561], [2.518, 0.0, -3.561], [2.518, 2.518, -3.561], [2.518, 5.036, -3.561], [0.0, 7.553, -3.561], [0.0, 0.0, -3.561], [0.0, 2.518, -3.561], [5.036, 5.036, -3.561], [2.518, 8.812, -2.67], [2.518, 1.259, -2.67], [2.518, 3.777, -2.67], [2.518, 6.294, -2.67], [0.0, 8.812, -2.67], [0.0, 1.259, -2.67], [5.036, 3.777, -2.67], [5.036, 6.294, -2.67], [3.777, 6.294, -1.78], [3.777, 8.812, -1.78], [3.777, 1.259, -1.78], [3.777, 3.777, -1.78], [1.259, 6.294, -1.78], [1.259, 8.812, -1.78], [1.259, 1.259, -1.78], [1.259, 3.777, -1.78], [3.777, 7.553, -0.89], [3.777, 10.071, -0.89], [3.777, 2.518, -0.89], [3.777, 5.036, -0.89], [1.259, 7.553, -0.89], [1.259, 10.071, -0.89], [1.259, 2.518, -0.89], [1.259, 5.036, -0.89], [0.0, 5.036, 0.0], [0.0, 7.553, 0.0], [0.0, 0.0, 0.0], [0.0, 2.518, 0.0], [2.518, 5.036, 0.0], [2.518, 7.553, 0.0], [2.518, 0.0, 0.0], [2.518, 2.518, 0.0], [0.0, 6.294, 0.89], [0.0, 8.812, 0.89], [0.0, 1.259, 0.89], [5.036, 3.777, 0.89], [2.518, 6.294, 0.89], [2.518, 8.812, 0.89], [2.518, 1.259, 0.89], [2.518, 3.777, 0.89], [1.259, 3.777, 1.78], [1.259, 6.294, 1.78], [1.259, 8.812, 1.78], [1.259, 1.259, 1.78], [3.777, 3.777, 1.78], [3.777, 6.294, 1.78], [3.777, 8.812, 1.78], [3.777, 1.259, 1.78], [1.259, 5.036, 2.67], [1.259, 7.553, 2.67], [1.259, 0.0, 2.67], [1.259, 2.518, 2.67], [3.777, 5.036, 2.67], [3.777, 7.553, 2.67], [3.777, 0.0, 2.67], [3.777, 2.518, 2.67], [2.518, 2.518, 3.561], [2.518, 5.036, 3.561], [2.518, 7.553, 3.561], [2.518, 0.0, 3.561], [5.036, 2.518, 3.561], [5.036, 5.036, 3.561], [5.036, 7.553, 3.561], [0.0, 0.0, 3.561], [-0.0, 3.776, 4.404], [2.517, 8.813, 4.409], [2.517, 3.778, 4.406], [5.04, 8.811, 4.406], [5.035, 1.258, 4.495], [5.04, 6.294, 4.498], [2.516, 6.294, 4.497], [2.516, 1.257, 4.498], [1.256, 3.783, 5.262], [3.78, 8.807, 5.263], [3.776, 3.778, 5.257], [1.261, 8.815, 5.263], [3.776, 6.294, 5.423], [1.261, 6.298, 5.43], [1.256, 1.262, 5.428], [3.779, 1.256, 5.426], [3.783, 2.594, 6.24], [3.778, 9.994, 6.248], [1.256, 2.596, 6.242], [3.779, 7.623, 6.25], [1.264, 4.967, 6.253], [1.259, 9.997, 6.251], [1.263, 7.634, 6.249], [3.783, 4.96, 6.248], [2.519, 2.974, 7.006], [0.001, 2.967, 7.028], [2.521, 9.615, 7.023], [2.523, 4.582, 7.029], [0.002, 9.615, 7.03], [0.003, 8.008, 7.027], [2.524, 8.006, 7.034], [5.041, 4.576, 7.032], [2.505, 2.497, 8.314], [5.041, 2.507, 8.338], [2.548, 0.022, 8.333], [0.011, 7.552, 8.328], [0.01, 0.006, 8.34], [2.521, 5.042, 8.342], [5.043, 5.014, 8.348], [2.525, 7.556, 8.346], [3.583, 3.625, 10.515], [1.488, 9.025, 10.588], [4.846, 7.02, 11.285], [1.081, 2.001, 11.446], [2.444, 5.977, 11.888], [3.595, 0.978, 11.79], [0.19, 4.609, 12.49], [3.246, 8.531, 12.909], [0.718, 9.844, 13.09], [2.596, 3.375, 13.233], [0.748, 7.158, 13.738], [0.035, 2.272, 13.867], [3.324, 5.971, 14.763], [2.844, 0.896, 14.416], [0.84, 4.447, 15.198], [4.571, 9.009, 15.416], [2.064, 8.731, 15.521], [3.337, 3.086, 15.897], [0.763, 1.737, 16.682], [0.728, 6.769, 16.581], [3.217, 0.337, 17.307], [1.948, 4.568, 17.716], [4.467, 4.776, 17.656], [0.682, 9.078, 17.964], [3.216, 7.626, 18.541], [3.521, 2.594, 18.757], [0.76, 6.358, 19.405]]}, "structure_relaxed_in_r2scan": {"lattice_angstrom": [[5.035, 0.0, 0.0], [0.0, 10.071, 0.0], [0.743, 3.147, 34.67]], "species": ["Pd", "Pd", "Pd", "La", "Pd", "Pd", "Pd", "Pd", "Pd", "La", "F", "F", "F", "F", "F", "F", "F", "F", "C", "C", "C", "C", "C", "C", "C", "C", "C", "C", "C", "C", "C", "C", "C", "C", "C", "C", "C", "C", "C", "C", "C", "C", "C", "C", "C", "C", "C", "C", "C", "C", "C", "C", "C", "C", "C", "C", "C", "C", "C", "C", "C", "C", "C", "C", "C", "C", "C", "C", "C", "C", "C", "C", "C", "C", "C", "C", "C", "C", "C", "C", "C", "C", "C", "C", "C", "C", "C", "C", "C", "C", "C", "C", "C", "C", "C", "C", "C", "C", "C", "C", "C", "C", "C", "C", "C", "C", "C", "C", "C", "C", "C", "C", "C", "C", "C", "C", "C", "C", "C", "C", "C", "C", "C", "C", "C", "C", "C", "C", "C", "C", "C", "C", "C", "C", "C", "C", "C", "C", "C", "C", "C", "C", "C", "C", "C", "C", "C", "C", "C", "C", "C", "C", "C", "C", "C", "C", "C", "C", "C", "C", "C", "C", "F", "F", "F", "F", "F", "F", "F", "F", "La", "La", "Pd", "Pd", "Pd", "Pd", "Pd", "Pd", "Pd", "Pd", "Pd", "Pd", "La", "Pd", "Pd", "Pd", "Pd", "Pd", "La", "Pd", "Pd", "Pd", "Pd", "Pd", "La", "Pd", "Pd"], "cartesian_positions_angstrom": [[1.061, 7.722, -14.761], [3.564, 7.159, -14.499], [2.472, 1.719, -14.234], [4.994, 0.357, -13.781], [0.359, 5.416, -13.532], [2.493, 9.096, -12.86], [3.398, 3.773, -12.786], [0.912, 3.008, -12.417], [5.009, 7.86, -12.27], [2.526, 6.123, -11.945], [1.261, -0.006, -9.203], [1.251, 5.045, -9.222], [1.259, 2.518, -9.203], [3.781, 5.04, -9.219], [3.774, 10.079, -9.216], [1.259, 7.538, -9.208], [3.776, 7.548, -9.207], [3.775, 2.514, -9.205], [1.259, 9.619, -7.936], [1.259, 2.967, -7.937], [3.776, 9.627, -7.95], [3.776, 2.962, -7.94], [3.775, 4.584, -7.939], [3.775, 8.005, -7.93], [1.259, 4.589, -7.941], [1.258, 7.998, -7.932], [-0.003, 9.992, -7.134], [2.518, 2.597, -7.13], [2.521, 9.992, -7.134], [-0.001, 2.595, -7.132], [2.517, 4.954, -7.135], [-0.0, 4.957, -7.137], [5.034, 7.632, -7.13], [2.516, 7.63, -7.129], [2.52, 1.258, -6.32], [0.001, 6.294, -6.32], [2.516, 6.291, -6.319], [5.034, 1.257, -6.32], [0.001, 8.814, -6.147], [-0.001, 3.775, -6.148], [2.517, 8.814, -6.147], [2.518, 3.776, -6.144], [1.259, 1.26, -5.394], [3.776, 6.295, -5.393], [3.777, 1.258, -5.391], [1.258, 6.294, -5.391], [3.777, 8.812, -5.294], [1.258, 8.813, -5.293], [1.258, 3.776, -5.293], [3.777, 3.777, -5.292], [3.777, 2.507, -4.451], [1.259, 7.544, -4.451], [1.259, 0.011, -4.452], [3.777, 7.544, -4.451], [1.259, 2.506, -4.451], [3.777, 0.009, -4.451], [3.776, 5.047, -4.452], [1.259, 5.044, -4.451], [2.518, 7.553, -3.561], [2.518, 0.0, -3.561], [2.518, 2.518, -3.561], [2.518, 5.036, -3.561], [0.0, 7.553, -3.561], [0.0, 0.0, -3.561], [0.0, 2.518, -3.561], [5.036, 5.036, -3.561], [2.518, 8.812, -2.67], [2.518, 1.259, -2.67], [2.518, 3.777, -2.67], [2.518, 6.294, -2.67], [0.0, 8.812, -2.67], [0.0, 1.259, -2.67], [5.036, 3.777, -2.67], [5.036, 6.294, -2.67], [3.777, 6.294, -1.78], [3.777, 8.812, -1.78], [3.777, 1.259, -1.78], [3.777, 3.777, -1.78], [1.259, 6.294, -1.78], [1.259, 8.812, -1.78], [1.259, 1.259, -1.78], [1.259, 3.777, -1.78], [3.777, 7.553, -0.89], [3.777, 10.071, -0.89], [3.777, 2.518, -0.89], [3.777, 5.036, -0.89], [1.259, 7.553, -0.89], [1.259, 10.071, -0.89], [1.259, 2.518, -0.89], [1.259, 5.036, -0.89], [0.0, 5.036, 0.0], [0.0, 7.553, 0.0], [0.0, 0.0, 0.0], [0.0, 2.518, 0.0], [2.518, 5.036, 0.0], [2.518, 7.553, 0.0], [2.518, 0.0, 0.0], [2.518, 2.518, 0.0], [0.0, 6.294, 0.89], [0.0, 8.812, 0.89], [0.0, 1.259, 0.89], [5.036, 3.777, 0.89], [2.518, 6.294, 0.89], [2.518, 8.812, 0.89], [2.518, 1.259, 0.89], [2.518, 3.777, 0.89], [1.259, 3.777, 1.78], [1.259, 6.294, 1.78], [1.259, 8.812, 1.78], [1.259, 1.259, 1.78], [3.777, 3.777, 1.78], [3.777, 6.294, 1.78], [3.777, 8.812, 1.78], [3.777, 1.259, 1.78], [1.259, 5.036, 2.67], [1.259, 7.553, 2.67], [1.259, 0.0, 2.67], [1.259, 2.518, 2.67], [3.777, 5.036, 2.67], [3.777, 7.553, 2.67], [3.777, 0.0, 2.67], [3.777, 2.518, 2.67], [2.518, 2.518, 3.561], [2.518, 5.036, 3.561], [2.518, 7.553, 3.561], [2.518, 0.0, 3.561], [5.036, 2.518, 3.561], [5.036, 5.036, 3.561], [5.036, 7.553, 3.561], [0.0, 0.0, 3.561], [-0.0, 3.777, 4.406], [2.516, 8.812, 4.406], [2.518, 3.777, 4.405], [5.036, 8.812, 4.407], [5.036, 1.259, 4.499], [5.036, 6.294, 4.499], [2.517, 6.294, 4.499], [2.518, 1.258, 4.499], [1.259, 3.778, 5.259], [3.776, 8.811, 5.258], [3.776, 3.777, 5.257], [1.259, 8.811, 5.261], [3.776, 6.291, 5.427], [1.259, 6.293, 5.428], [1.259, 1.264, 5.426], [3.777, 1.262, 5.426], [3.777, 2.598, 6.241], [3.775, 9.994, 6.24], [1.258, 2.599, 6.245], [3.776, 7.628, 6.241], [1.26, 4.958, 6.247], [1.258, 9.997, 6.239], [1.258, 7.629, 6.242], [3.778, 4.955, 6.244], [2.519, 2.971, 7.038], [-0.002, 2.972, 7.042], [2.516, 9.616, 7.037], [2.519, 4.582, 7.043], [0.001, 9.613, 7.035], [-0.001, 7.998, 7.04], [2.517, 8.002, 7.042], [5.036, 4.584, 7.045], [2.516, 2.514, 8.326], [5.031, 2.518, 8.326], [2.513, -0.003, 8.323], [0.003, 7.535, 8.317], [0.01, -0.008, 8.318], [2.517, 5.03, 8.332], [5.036, 5.034, 8.33], [2.514, 7.548, 8.323], [3.498, 3.653, 10.947], [1.484, 9.073, 11.149], [4.906, 7.032, 11.427], [1.102, 1.993, 11.656], [2.51, 6.0, 12.083], [3.632, 0.967, 12.029], [0.226, 4.708, 12.73], [3.36, 8.494, 13.214], [0.725, 9.966, 13.553], [2.524, 3.372, 13.551], [0.813, 7.182, 13.945], [-0.02, 2.428, 14.053], [3.341, 5.983, 15.086], [3.052, 0.827, 14.697], [0.825, 4.485, 15.483], [4.566, 8.854, 15.764], [2.061, 8.738, 15.78], [3.329, 3.061, 16.193], [0.785, 1.657, 16.827], [0.816, 6.749, 16.912], [3.248, 0.305, 17.596], [1.843, 4.453, 18.037], [4.357, 4.848, 17.888], [0.726, 9.072, 18.261], [3.24, 7.596, 18.847], [3.534, 2.579, 18.999], [0.731, 6.294, 19.71]]}}], "notes_on_the_results": {"notes": ["at electron barriers under 0.36 eV the Fermi level is inside r²SCAN's own conduction band, whose electrons may hold the barrier up", "the search could add or remove atoms at the chemical potentials given, as if from a reservoir, and the interface energy includes what that gained; had the two crystals been their only source, with pure elements left over, the same cells would give −2.98 J/m², or less if those elements reacted in turn"]}, "run_times": ["structure search with the learned potential PET-MAD, 2 runs (197 to 213 atoms): 1,576 to 1,590 s each on 16 vCPUs (AMD EPYC).", "r²SCAN relaxation in our DFT code, 2 runs (197 to 213 atoms): 541 to 2,055 s each on 16 vCPUs (AMD EPYC, Intel Xeon).", "r²SCAN single point in our DFT code, 2 runs (197 to 213 atoms): 1,128 to 1,743 s each on 16 vCPUs (AMD EPYC, Intel Xeon)."]}